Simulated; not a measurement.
{"material": "amorphous Ti₀.₈Hf₀.₂O₂ on InP", "family": "amorphous insulators on silicon, germanium and other cubic channels", "design": {"channel": "InP", "host": "Ti", "guest": "Hf", "share": 0.2, "nitrogen": 0}, "what": "one cell of amorphous Ti₀.₈Hf₀.₂O₂", "formula": "Hf7Ti28O70", "method": "Quenched from the melt with the learned potential PET-MAD, which also gave the vibrations, and relaxed with its cell in r²SCAN (our DFT code). The gap with vibrations is from one snapshot, so its difference from the gap at rest is noisy. A gap is at Γ. It passes over one filled level for every 20 anions, and up to as many empty ones that are spread over fewer than ten atoms. The number of empty levels that are passed over is 0 in r²SCAN, 0 in HSE06, and in dielectric-dependent PBE0 0 at rest and 1 in the snapshot. So those four gaps may not all end on the same level. With no empty level passed over in each, and the same filled ones, the gaps would be 3.30, 4.51, 4.94 and 4.44 eV. Our DFT code is version 0.2.0, and VASP is version 6.6.1, in our patched build r10. PET-MAD gives forces in two ways, as the gradient of its energy and by a quicker direct prediction, which needn't agree with it. This cell was quenched with the gradient, and the glasses in the method's own check against measurements with the direct forces. The optical permittivity is from r²SCAN in VASP.", "check_against_measurements": {"summary": "This method failed its check, against internal photoemission from one group on 12 channels and photoemission from seven groups on silicon. Between channels, a change in the insulator's conduction edge over the channel's valence edge was 0.68 eV off (root mean square), where 0.5 was allowed and predicting no change gives 0.70. A change of insulator was 0.69 eV off for electrons, against 0.64, and 0.87 for holes, against 0.92. Without silica, both were about twice as far off as predicting no change. Against internal photoemission, the conduction edges of insulators other than silica lay 0.5 eV too low on silicon, on average, and 0.5 eV too high on germanium. Barriers for holes were 0.7 eV too high on average, and Al₂O₃'s and HfO₂'s on silicon 0.9 to 2.3 eV too high. Nine of the alloy channels weren't compared, SiGe among them. The channel's gap, which the barrier for electrons subtracts, is unchecked, as are the density, the permittivity and the bonds.", "properties": {}}, "caveats": ["By our own rule, a cell is partly crystallised if its cations' strongest Bragg peak is over half a perfect crystal's. Glassy ones have 0.15 to 0.4 of it, and some lie between.", "The hybrid's gaps of these glasses can miss those of real films by about 2 eV either way. Silica's is 9.9 eV against a measured 8.9 (Afanas'ev and Stesmans, 2000)."], "quench_ps": 13.8, "partly_crystallised": false, "density_g_cm3": 4.513, "optical_permittivity_zz": 4.643, "gap_ev": {"r2scan": 3.3, "hse06": 4.515, "dielectric_dependent_pbe0": 4.945, "dielectric_dependent_pbe0_with_vibrations": 4.583}, "cations": {"Hf": {"anions_around": 6.571, "median_bond_angstrom": 2.115}, "Ti": {"anions_around": 5.393, "median_bond_angstrom": 1.933}}, "largest_force_left_ev_angstrom": 0.039, "structure_from_learned_potential": {"lattice_angstrom": [[11.063, 0.0, 0.0], [0.0, 11.063, 0.0], [0.0, 0.0, 11.063]], "sites_fractional": [["O", 0.0916, 0.6141, 0.3113], ["O", 0.9374, 0.116, 0.9276], ["O", 0.2816, 0.4399, 0.6832], ["O", 0.7075, 0.2027, 0.9655], ["O", 0.4742, 0.3849, 0.5415], ["O", 0.0542, 0.1453, 0.1487], ["O", 0.3586, 0.3749, 0.94], ["Ti", 0.875, 0.8372, 0.4751], ["Ti", 0.8849, 0.3309, 0.4333], ["O", 0.5093, 0.78, 0.9013], ["Ti", 0.765, 0.0587, 0.9294], ["O", 0.7578, 0.4229, 0.5672], ["O", 0.142, 0.7042, 0.1215], ["Ti", 0.8423, 0.6003, 0.0559], ["Ti", 0.3928, 0.4662, 0.3704], ["O", 0.9893, 0.2033, 0.3906], ["Ti", 0.2572, 0.469, 0.8515], ["O", 0.6097, 0.42, 0.9073], ["O", 0.8232, 0.9966, 0.0819], ["O", 0.0042, 0.863, 0.7584], ["Ti", 0.1043, 0.7943, 0.2632], ["Ti", 0.9978, 0.0254, 0.0633], ["Ti", 0.8816, 0.9723, 0.7004], ["O", 0.1733, 0.5887, 0.919], ["O", 0.3313, 0.5564, 0.2415], ["O", 0.3642, 0.8906, 0.4625], ["Ti", 0.7435, 0.5845, 0.5983], ["O", 0.8732, 0.2227, 0.5638], ["O", 0.6086, 0.5582, 0.7119], ["O", 0.1843, 0.0064, 0.6138], ["Hf", 0.4546, 0.1765, 0.1942], ["O", 0.9891, 0.8987, 0.1978], ["O", 0.1024, 0.9222, 0.9781], ["O", 0.035, 0.7963, 0.428], ["Ti", 0.0466, 0.1282, 0.541], ["O", 0.1411, 0.5865, 0.5729], ["Hf", 0.1626, 0.9753, 0.7981], ["O", 0.4199, 0.7351, 0.6418], ["O", 0.5051, 0.7845, 0.3322], ["Hf", 0.1325, 0.2495, 0.275], ["O", 0.8588, 0.7034, 0.1823], ["O", 0.1922, 0.131, 0.8927], ["O", 0.6338, 0.1873, 0.5456], ["Ti", 0.2601, 0.2478, 0.0003], ["Ti", 0.558, 0.2742, 0.9406], ["Ti", 0.4601, 0.651, 0.2028], ["Hf", 0.5383, 0.0489, 0.7273], ["O", 0.7531, 0.0879, 0.7431], ["O", 0.226, 0.7981, 0.8339], ["O", 0.2796, 0.1835, 0.1725], ["Ti", 0.6462, 0.4106, 0.2286], ["O", 0.7563, 0.3434, 0.33], ["Ti", 0.5151, 0.7995, 0.5134], ["Ti", 0.0243, 0.2389, 0.8156], ["O", 0.4802, 0.3073, 0.3289], ["O", 0.7992, 0.8978, 0.8485], ["O", 0.4199, 0.1774, 0.0016], ["O", 0.7789, 0.8832, 0.3495], ["O", 0.7365, 0.4952, 0.1248], ["O", 0.6226, 0.6774, 0.5193], ["O", 0.8527, 0.6183, 0.716], ["O", 0.188, 0.373, 0.1263], ["Ti", 0.3849, 0.7891, 0.7933], ["Hf", 0.5759, 0.5933, 0.8987], ["O", 0.8866, 0.3133, 0.7899], ["O", 0.4225, 0.0864, 0.3634], ["O", 0.9956, 0.4461, 0.4913], ["O", 0.3785, 0.9581, 0.7761], ["O", 0.9587, 0.7129, 0.949], ["O", 0.8609, 0.6589, 0.4805], ["Hf", 0.7418, 0.2733, 0.6804], ["Ti", 0.5388, 0.8904, 0.0374], ["O", 0.2369, 0.3765, 0.4134], ["O", 0.7458, 0.6574, 0.9222], ["O", 0.0127, 0.3921, 0.2698], ["O", 0.1018, 0.2745, 0.634], ["O", 0.5745, 0.9251, 0.5992], ["O", 0.6651, 0.8266, 0.1055], ["Ti", 0.4946, 0.2291, 0.4875], ["O", 0.1844, 0.1272, 0.4231], ["O", 0.937, 0.9929, 0.532], ["Ti", 0.8115, 0.8593, 0.1917], ["O", 0.511, 0.5909, 0.0667], ["Ti", 0.0276, 0.6186, 0.4635], ["O", 0.2373, 0.8838, 0.2703], ["O", 0.4127, 0.8063, 0.13], ["O", 0.3806, 0.5868, 0.4735], ["O", 0.0147, 0.0906, 0.7214], ["O", 0.9748, 0.5059, 0.0592], ["Ti", 0.4051, 0.9081, 0.2836], ["Ti", 0.0905, 0.4984, 0.1717], ["Ti", 0.16, 0.4155, 0.5587], ["Ti", 0.3041, 0.0375, 0.503], ["O", 0.8101, 0.836, 0.6286], ["Hf", 0.4395, 0.5406, 0.6385], ["O", 0.3966, 0.5905, 0.8183], ["O", 0.1365, 0.3469, 0.8829], ["O", 0.4061, 0.1304, 0.6006], ["O", 0.5897, 0.0033, 0.9112], ["O", 0.5674, 0.2275, 0.7723], ["Ti", 0.1205, 0.7387, 0.9652], ["O", 0.5729, 0.3014, 0.1235], ["Ti", 0.867, 0.7498, 0.8145], ["O", 0.5496, 0.5307, 0.3012], ["O", 0.5055, 0.0041, 0.1669]]}, "structure_after_r2scan": {"lattice_angstrom": [[11.132, -0.302, -0.079], [-0.302, 11.065, 0.103], [-0.079, 0.103, 11.091]], "sites_fractional": [["O", 0.0785, 0.6099, 0.3119], ["O", 0.9469, 0.1117, 0.9212], ["O", 0.2781, 0.4474, 0.6806], ["O", 0.7316, 0.2074, 0.9636], ["O", 0.4741, 0.3911, 0.5474], ["O", 0.06, 0.1401, 0.1442], ["O", 0.3476, 0.3933, 0.9479], ["Ti", 0.8771, 0.8372, 0.474], ["Ti", 0.9001, 0.3187, 0.4121], ["O", 0.5088, 0.7822, 0.9041], ["Ti", 0.7673, 0.0585, 0.9264], ["O", 0.7396, 0.434, 0.5891], ["O", 0.1396, 0.6954, 0.1209], ["Ti", 0.8379, 0.5971, 0.0615], ["Ti", 0.3901, 0.4683, 0.3718], ["O", 0.9974, 0.1871, 0.386], ["Ti", 0.2519, 0.4779, 0.848], ["O", 0.6011, 0.4209, 0.9229], ["O", 0.8283, 0.9924, 0.0768], ["O", 0.0014, 0.8623, 0.7613], ["Ti", 0.0976, 0.7873, 0.2592], ["Ti", 0.0023, 0.0197, 0.0585], ["Ti", 0.8791, 0.9686, 0.6998], ["O", 0.1641, 0.5922, 0.9089], ["O", 0.3298, 0.5581, 0.2441], ["O", 0.3585, 0.8817, 0.4605], ["Ti", 0.7356, 0.5923, 0.6075], ["O", 0.8703, 0.2295, 0.5512], ["O", 0.6049, 0.5698, 0.7265], ["O", 0.187, 0.0057, 0.6112], ["Hf", 0.4543, 0.1746, 0.192], ["O", 0.9905, 0.8937, 0.1912], ["O", 0.1062, 0.9212, 0.9766], ["O", 0.0316, 0.7947, 0.4229], ["Ti", 0.0602, 0.1233, 0.5384], ["O", 0.1344, 0.591, 0.5714], ["Hf", 0.1628, 0.9778, 0.7971], ["O", 0.4137, 0.7393, 0.6424], ["O", 0.5053, 0.7893, 0.3339], ["Hf", 0.1364, 0.2471, 0.271], ["O", 0.8547, 0.7016, 0.1849], ["O", 0.2017, 0.1329, 0.8863], ["O", 0.6299, 0.1859, 0.554], ["Ti", 0.2626, 0.2559, 0.997], ["Ti", 0.5792, 0.2659, 0.9457], ["Ti", 0.4626, 0.6528, 0.2061], ["Hf", 0.5497, 0.0565, 0.7148], ["O", 0.7566, 0.0845, 0.7394], ["O", 0.229, 0.8065, 0.8365], ["O", 0.2829, 0.1974, 0.1671], ["Ti", 0.6419, 0.4066, 0.2418], ["O", 0.7526, 0.346, 0.3435], ["Ti", 0.5107, 0.8017, 0.5113], ["Ti", 0.0286, 0.233, 0.8125], ["O", 0.4775, 0.3052, 0.3316], ["O", 0.7989, 0.8966, 0.8467], ["O", 0.4262, 0.1923, 0.9991], ["O", 0.7835, 0.8823, 0.3473], ["O", 0.7298, 0.4953, 0.1365], ["O", 0.6017, 0.669, 0.5282], ["O", 0.8506, 0.6214, 0.7252], ["O", 0.1803, 0.3786, 0.1264], ["Ti", 0.3856, 0.7947, 0.793], ["Hf", 0.5693, 0.5942, 0.9061], ["O", 0.9001, 0.3124, 0.7821], ["O", 0.4168, 0.0722, 0.3514], ["O", 0.9923, 0.4425, 0.4883], ["O", 0.3937, 0.9607, 0.7707], ["O", 0.9583, 0.7129, 0.9558], ["O", 0.8544, 0.6585, 0.4864], ["Hf", 0.7544, 0.2756, 0.6751], ["Ti", 0.5379, 0.8901, 0.0391], ["O", 0.2326, 0.3765, 0.4105], ["O", 0.7421, 0.6586, 0.9326], ["O", 0.0095, 0.3785, 0.2708], ["O", 0.1067, 0.2728, 0.6231], ["O", 0.577, 0.9289, 0.5902], ["O", 0.6585, 0.8259, 0.1146], ["Ti", 0.4965, 0.2421, 0.4938], ["O", 0.194, 0.1255, 0.4187], ["O", 0.9414, 0.9903, 0.5318], ["Ti", 0.8112, 0.8564, 0.1903], ["O", 0.5067, 0.5905, 0.073], ["Ti", 0.018, 0.6171, 0.4652], ["O", 0.2334, 0.8785, 0.2653], ["O", 0.4099, 0.8022, 0.1297], ["O", 0.3713, 0.5843, 0.4745], ["O", 0.0198, 0.0873, 0.7159], ["O", 0.9668, 0.5025, 0.0643], ["Ti", 0.4007, 0.9047, 0.2802], ["Ti", 0.0861, 0.4973, 0.1717], ["Ti", 0.1598, 0.4217, 0.5528], ["Ti", 0.3064, 0.0301, 0.4958], ["O", 0.8044, 0.8342, 0.625], ["Hf", 0.4424, 0.5509, 0.6397], ["O", 0.3943, 0.5941, 0.8192], ["O", 0.1374, 0.3443, 0.8823], ["O", 0.4091, 0.1284, 0.5926], ["O", 0.5976, 0.0088, 0.9145], ["O", 0.5824, 0.2297, 0.7755], ["Ti", 0.1212, 0.7383, 0.9649], ["O", 0.593, 0.2859, 0.1349], ["Ti", 0.8661, 0.7495, 0.8225], ["O", 0.5463, 0.5301, 0.3062], ["O", 0.4982, 0.0049, 0.1577]]}, "run_times": ["r²SCAN and HSE06 on the channel's crystal in our DFT code (8 atoms): 28 s on 16 vCPUs (AMD EPYC).", "melt and quench of the insulator on the channel with PET-MAD, 10 runs (250 atoms): 639 to 1,597 s each on 16 vCPUs (AMD EPYC, Intel Xeon).", "r²SCAN relaxation of the stack in our DFT code, 10 runs (250 atoms): 276 to 652 s each on 16 vCPUs (AMD EPYC, Intel Xeon).", "melt, quench and vibrations of the glass with PET-MAD, on its energy's gradient, 6 runs (105 atoms): 3,963 to 4,126 s each on 4 vCPUs (AMD EPYC).", "r²SCAN relaxation of the glass in our DFT code, 6 runs (105 atoms): 159 to 551 s each on 16 vCPUs (AMD EPYC, Intel Xeon).", "levels of the glass in our DFT code, once with HSE06 and twice with dielectric-dependent PBE0, 6 runs (105 atoms): 315 to 553 s each on 16 vCPUs (AMD EPYC, Intel Xeon)."]}